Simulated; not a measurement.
{"formula": "Li5Ni3Co2O10", "space_group": "P-1", "property": "magnetic ordering temperature, exchange couplings and magnons", "method": {"name": "r²SCAN+U (U = 2.4 eV on Ni and 2.3 eV on Co) fit to collinear orders' energies, with a classical Monte Carlo", "program": "The DFT code and UppASD 6.0.2", "known_error": "On oxides and fluorides with a U it was mostly too low, and came within a quarter of the measured ordering temperature for 7 of 9 in our first test but only 1 of 11 in a second, where it gave 0.1 to 2 times the measured one, and it was far too high for a ferromagnetic iodide."}, "notes": ["These values belong to the calculated collinear order, which may well not be the real one, and another order would have others.", "The Curie–Weiss temperature is much rougher than an ordering temperature, and can have the wrong sign where couplings compete.", "With a U the couplings and magnons may still be too strong. Classical spins order too low, which can hide that in the temperature.", "An element's sites are numbered as they come in the structure.", "The remaining notes are on the crystal's structure and ground state.", "In our tests on oxides, the gap in r²SCAN with a U missed measured ones by 0.5 eV on average, and was about as often too wide as too narrow.", "r²SCAN+U can choose the wrong magnetic order, or give one to a crystal that really has none."], "caution": "Some of these results are doubtful; see the notes after them.", "values": {"neel_temperature_K": null}, "structure": {"cell": {"a": 4.974, "b": 4.981, "c": 7.533, "alpha": 109.06, "beta": 101.3, "gamma": 100.72}, "sites": [["Li", "1a", 0, 0, 0], ["Li", "2i", 0.1135, 0.2137, 0.7151], ["Li", "2i", 0.2892, 0.5958, 0.0948], ["Ni", "1f", 0.5, 0, 0.5], ["Ni", "2i", 0.1939, 0.3941, 0.3966], ["Co", "2i", 0.3999, 0.8077, 0.8062], ["O", "2i", 0.0752, 0.6167, 0.8426], ["O", "2i", 0.1763, 0.8098, 0.566], ["O", "2i", 0.284, 0.0098, 0.2621], ["O", "2i", 0.3696, 0.1727, 0.9551], ["O", "2i", 0.4489, 0.4317, 0.6578]], "relaxed_in": "r²SCAN+U (U = 2.4 eV on Ni and 2.3 eV on Co)", "starting_structure": "a calculated one from the Materials Project"}, "ground_state": {"method": "r²SCAN+U", "program": "dft", "energy_above_hull_meV_per_atom": 43, "magnetic_order": "antiferromagnetic"}, "notes_on_the_results": {"notes": ["The fit is too poor for any of the figures below to be given as a value. Such a misfit comes from couplings of more than two spins, from orbitals that are filled differently in different orders, or from longer couplings than could be fitted.", "The couplings are from the energies of collinear orders, with the relaxed crystal held. 105 runs were made, in cells of up to 40 atoms, of which 17 are left out, for moments that changed their sizes or directions. The k-meshes have 60 to 120 points.", "They are fitted to E = −Σ J e·e over pairs of unit vectors, so a positive J favours parallel spins. There are 7 couplings, out to 2.9 Å, which take in those of longer bonds. Of the couplings, 4 are too small to tell from none, and taken as none. The fit misses the energies by 14 meV per spin, where those energies span 66 meV per spin. The spins are Ni1 1.4, Ni2 1.7 and Co 1.1 μB, as their shares of the net moment when all are parallel.", "The chief couplings in meV, each with the first atom's number of such neighbours and how their spins lie: Ni2–Ni2 −21.5 (1 at 2.85 Å, opposed); Ni1–Ni2 +27.3 (2 at 2.88 Å, opposed), +17.4 (2 at 2.90 Å, opposed).", "All of one atom's couplings add up to: Ni1 −89.3, Ni2 −23.2, Co 0.00 meV. In such a sum each counts as positive where it favours this order. In the model, parallel spins lie 27 meV per spin below this order, with the structure held.", "Cooled in UppASD, the model ends in a spiral or canted state, 36 meV per spin below this order. In that state the Ni1–Ni2 pairs at 2.88 Å that are opposed in this order have a mean cosine of +1.00, and the Ni1–Ni2 pairs at 2.90 Å that are opposed in this order have a mean cosine of +1.00.", "In a classical Monte Carlo (UppASD) the cooled state orders at 103 K, against 289 K in mean field. That state isn't the collinear order that was calculated. In one direction its order has next to no stiffness, since its layers or chains are hardly coupled or since couplings cancel, and a lone layer or chain of such spins never quite orders. So the Monte Carlo's figure is only an estimate: the temperature at which the order spreads across the finite sample that was simulated, or across one of its layers. Whether and where the real crystal orders would depend on its anisotropy and on quantum fluctuations, which are left out. The Curie–Weiss temperature is +116 K for these classical spins.", "With the same couplings, quantum spins that all had one S would have mean-field and Curie–Weiss temperatures (S + 1)/S times as large as these classical ones. But the model's moments differ in size, and if the real spins do too, no such factor holds.", "The remaining notes are on the crystal's structure and ground state.", "The crystal's relaxation began in space group P1 with 20 atoms in the primitive cell, and ended within 0.03 Å of the higher symmetry of space group P-1.", "Another structure of this formula, one from the Materials Project in space group P2/m, lies 32 meV per atom below the crystal."]}, "run_times": {"this_property": ["r²SCAN+U single point, 105 runs (spin-polarised): from 15 s to 3.2 min (both of those: 40 atoms, 72 k-points) on 16 vCPUs, summing to 2.0 h.", "UppASD, classical Heisenberg Monte Carlo temperature scan with the model's ground state (10 spins and 10 couplings per cell, supercells of some thousands of spins): 67 s on 16 vCPUs (AMD EPYC).", "Together these used 33 vCPU-hours."]}}